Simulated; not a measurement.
{"formula": "ZnSb2O6", "space_group": "P4_2/mnm", "property": "point defect", "of": {"defect": "Li on Zn's site"}, "method": {"name": "DD-RSH-CAM supercell at one k-point, with the atoms held where r²SCAN left them after a search in PBEsol, and corrected for its size", "program": "VASP 6.6.1, with our DFT code for the band gap and the permittivities, and pydefect 0.10.1 for the correction", "known_error": "Four deep acceptors' levels were 0.4 to 1.2 eV deeper than measured."}, "notes": ["Charges from +1 to −1 were calculated, in a supercell of 90 atoms whose images lie 10.4 Å apart. There, at one mean-value k-point, away from Γ, VASP relaxed eight defect structures with PBEsol, and then, with r²SCAN, the best at each charge that the defect held. A relaxation stops, often at its first step in the second functional, once it is predicted to gain under 4 meV more in the first or 8 meV in the second, and that gain is counted. One that runs out of steps may have up to 50 meV left. The size correction (after Kumagai and Oba) uses a static permittivity of 10.0 to 12.6 by axis.", "Only the nearest neighbours are listed, so longer bonds may be left out.", "In our tests on nine oxides of Zn, Cd or main-group metals, DD-RSH-CAM's gap was always wider than the measured one, by 0.7 eV on average. So this gap may be too wide, and levels may lie nearer one edge or both than is given.", "The remaining notes are on the crystal's structure and ground state.", "The gap of an oxide of Zn, Cd, In or tetravalent Sn in r²SCAN is often half the real one."], "caution": "Some of these results are doubtful; see the notes after them.", "structure": {"cell": {"a": 4.682, "c": 9.294}, "sites": [["Zn", "2a", 0, 0, 0], ["Sb", "4e", 0, 0, 0.3322], ["O", "4f", 0.3111, 0.3111, 0], ["O", "8j", 0.3007, 0.3007, 0.3267]], "relaxed_in": "r²SCAN", "starting_structure": "a measured one from the Crystallography Open Database"}, "values": {"host_band_gap_eV": 4.09, "stable_charges": [0, -1], "further_charges_may_be_stable": true, "transition_levels": [{"charges": "0/-1", "above_valence_band_eV": 1.64, "below_conduction_band_eV": 2.46}]}, "ground_state": {"method": "r²SCAN", "program": "our DFT code", "energy_above_hull_meV_per_atom": 0, "magnetic_order": "none"}, "notes_on_the_results": {"notes": ["VASP then ran DD-RSH-CAM on two of the defect's structures and on the perfect cell, with the atoms held. Those are the states that were stable in r²SCAN or might become so, and the hybrid hasn't tested any other charge. The valence-band top is the perfect cell's highest level, moved by r²SCAN's step from its k-point to the true top, and the gap of 4.1 eV is DD-RSH-CAM's by our DFT code. These values leave out spin–orbit coupling, which hardly changes the ground state's gap. DD-RSH-CAM's share of exact exchange falls from 100% at short range to 24% at long range, which is the inverse of the crystal's electronic permittivity, and is half way between at 0.3 Å.", "As the Fermi level rises through the gap, the defect's charge goes from 0 to −1. (0/−1) lies 1.64 eV above the valence-band top and 2.46 eV below the conduction-band bottom. No positive state was found to be stable in the gap (but no starting structure put a second hole into the first one's distortion).", "Counting from the valence-band top, the study from r²SCAN's energies, in HSE06's gap of 2.8 eV, has (0/−1) at 0.57 eV. That puts (0/−1) 2.19 eV below HSE06's conduction-band bottom. That study's energy at a charge of 0 isn't plain r²SCAN's, whose self-interaction tends to spread a carrier. The trapped hole's energy is taken from its orbital, as calculated in the same structure without that carrier.", "At a charge of −1, it has 6 O at 2.05 to 2.09 Å, where Zn had 6 O at 2.07 Å. At a charge of 0, with one unpaired electron and 85% of the atoms' spin on one O, it has 6 O at 1.96 to 2.14 Å, where Zn had 6 O at 2.07 Å.", "At a charge of 0, DD-RSH-CAM leaves a force of 1.6 eV/Å, net of any in the perfect cell, on an atom, so that state might gain up to some tenths of an eV by relaxing. With self-interaction taken out, the study in r²SCAN traps a hole 0.57 eV from the valence-band top, at a charge of 0. Methods can differ by half an eV or more on such a carrier, even on one structure."]}, "run_times": {"this_property": ["Our DFT code, r²SCAN DFPT permittivity and Born charges with their ground state (18 atoms, 64 k-points, further k-points of its own for the field's response): 34 s on 16 vCPUs (AMD EPYC).", "Our DFT code, RPA@r²SCAN dielectric matrix at one q-point with its ground state (18 atoms, 4 k-points, 850 empty bands, 150 eV screening cutoff): 31 s on 16 vCPUs (AMD EPYC).", "Our DFT code, DD-RSH-CAM single point (18 atoms, 75 k-points): 25 s on 16 vCPUs (AMD EPYC).", "Our DFT code, DD-RSH-CAM's screened stand-in single point with band energies (18 atoms, 75 k-points, bands at 2 k-points): 97 s on 16 vCPUs (AMD EPYC).", "Our DFT code, r²SCAN single point (18 atoms, 75 k-points): 7 s on 4 vCPUs (Intel Xeon 6975P-C).", "Our DFT code, HSE06 single point with band energies (18 atoms, 75 k-points, bands at 2 k-points): 68 s on 16 vCPUs (AMD EPYC).", "Our DFT code, r²SCAN single point with band energies (18 atoms, 108 k-points, bands at 4 k-points): 11 s on 4 vCPUs (Intel Xeon Platinum 8488C).", "Our DFT code, r²SCAN DFPT Γ-point phonons, permittivity and Born charges with their ground state (18 atoms, 64 k-points, further k-points of its own for the field's response): 2.4 min on 4 vCPUs (AMD EPYC).", "pydefect, finite-size charge corrections, 12 runs: 2 to 4 s each on 4 vCPUs (AMD EPYC), summing to 32 s.", "Its runs, timed or not, include those on the perfect crystal, and the semilocal search for the defect's structures."]}}